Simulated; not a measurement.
{"formula": "SrNb4O6", "space_group": "P4/mmm", "property": "vacancy", "of": {"defect": "Nb vacancy", "site": ["Nb", "1d", 0.5, 0.5, 0.5], "charge": 0}, "method": {"name": "r²SCAN supercell, relaxed in a fixed cell", "program": "dft", "known_error": "In 25 pure metals the vacancy's energy was 0.3 eV from the measured one on average and up to 1.1 eV off; no alloy or metallic compound was checked, and of magnetic compounds only two oxides, whose O vacancies were 0.3 and 0.9 eV too high."}, "notes": ["It is in a supercell of 110 atoms that repeats every 9.3 Å.", "In the compound the chemical potential of Nb is at most its element's, and wherever it is lower, the vacancy costs less by as much.", "An element's sites are numbered in the order in which the structure lists them."], "caution": "The crystal's structure or ground state is in some doubt; see the notes after the results.", "values": {"formation_energy_with_its_atom_put_in_its_element_eV": 1.52, "the_same_with_no_atom_moved_eV": 2.11, "element_as": "bcc Nb (space group Im-3m)", "change_of_net_moment_muB": 0.0}, "structure": {"cell": {"a": 4.172, "c": 16.238}, "sites": [["Sr", "2g", 0, 0, 0.125], ["Nb", "1c", 0.5, 0.5, 0], ["Nb", "1d", 0.5, 0.5, 0.5], ["Nb", "2h", 0.5, 0.5, 0.2485], ["Nb", "4i", 0, 0.5, 0.3685], ["O", "2e", 0, 0.5, 0.5], ["O", "2f", 0, 0.5, 0], ["O", "2g", 0, 0, 0.3738], ["O", "2h", 0.5, 0.5, 0.119], ["O", "4i", 0, 0.5, 0.2378]], "relaxed_in": "r²SCAN", "starting_structure": "a calculated one from the Materials Project"}, "ground_state": {"method": "r²SCAN", "program": "dft", "energy_above_hull_meV_per_atom": 12, "magnetic_order": "none"}, "notes_on_the_results": {"notes": ["Of the sites that DFT relaxed, the cheapest is Nb2.", "Relaxing moves the nearest atoms: 4 O by 0.05 Å outwards on average.", "A learned potential (PET-OMat) gave DFT its first guesses, and found no other low minimum by pushing the atoms around this vacancy. Also relaxed: Nb3, 0.42 eV higher (its largest move is Sr's 0.37 Å); Nb4, 0.51 eV higher (its largest move is O's 0.14 Å). A further site was relaxed only with that potential, which puts Nb1 higher, though it can misrank them.", "The remaining notes are on the crystal's structure and ground state.", "Another structure of this formula, in space group P4/mmm too but with its atoms arranged differently, lies 7 meV per atom below the crystal."]}, "run_times": {"this_property": ["The learned potential PET-OMat, relaxations of a supercell with a vacancy (109 atoms, 4 defect positions): 1.7 min on 16 vCPUs (AMD EPYC).", "r²SCAN relaxation in a fixed cell, 5 runs (12 k-points): from 50 s (109 atoms, 5 steps) to 2.6 min (109 atoms, 8 steps) on 16 vCPUs (AMD EPYC), summing to 8.5 min.", "r²SCAN single point, 13 runs: from 35 s (109 atoms, 12 k-points) to 5.3 min (109 atoms, 120 k-points) on 16 vCPUs (AMD EPYC), summing to 26 min.", "r²SCAN single point (22 atoms, 60 k-points): 15 s on 4 vCPUs (AMD EPYC).", "Together these used 9.7 vCPU-hours.", "Its runs, timed or not, include those on the perfect crystal, but not any shared ones behind its element's energy."]}}